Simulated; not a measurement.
{"formula": "MnNpI6", "space_group": "P-31m", "property": "orbital make-up of the electronic states", "method": {"name": "r²SCAN+U+rVV10 (U = 1.7 eV on Mn), with Löwdin's projections of the states", "program": "our DFT code", "known_error": "In our tests on eleven compounds of Cr to Ni, VASP's U, which acts on other orbitals than our DFT code's, gave the d states 1 to 9 points more of the valence edge, in one made the lowest empty state another band's, and moved the d states' centre up by up to 0.4 eV and the anion's p down by up to 0.6 in the five where those were compared, while another choice of orbitals often changes a share by 10 to 60% of itself."}, "notes": ["Our DFT code projects the states on free atoms' orbitals, made orthogonal by Löwdin's method, and our own script averages over energy, so counts and shares are approximate.", "A shell's centre is the mean energy of the middle 80% of its filled states, over all its element's atoms, and its marks are the means around their 10% and 90% points. Its count includes its share of the bonds, so a formally empty shell has one too.", "Energies are from the valence-band top, and states are counted down to −12 eV, or −17 for Np 6d and I 5p. A shell may have gaps between its marks, so its centre is a mean and needn't be a level. Weight in a distant band can pull a mark far out, and the centre too.", "The U lowers the filled states of the shell that it acts on and raises the empty ones, so these figures depend on its size.", "In reality the 5f states of Np are much changed by spin–orbit coupling and by correlation, which are left out, so their figures are only a rough guide.", "The shares of the highest filled and the lowest empty state are means over any states that are degenerate with them. Those within 0.3 eV can differ, since a flatter band nearby can outweigh that state.", "The rest of the states lies in shells that aren't named, such as most elements' outer s, or in no orbital, as between the atoms. Most metals' empty p shells aren't projected on, so their neighbours' counts and shares take in part of that weight.", "The d shell of Np is wide enough to take in part of the neighbours' states, so its weight in the filled states can be too high.", "These states are calculated without spin–orbit coupling, which would split I 5p.", "The remaining notes are on the crystal's structure and ground state.", "A partly filled 5f shell has several states in r²SCAN, and a calculation can end in one that is up to 0.1 eV per atom above the lowest, with another gap and another ranking of the magnetic orders.", "The ground state's moments on neptunium are the spins alone, without the orbital moments that spin–orbit coupling brings. The real moments on neptunium, and their order, may be quite different, or they may vanish.", "r²SCAN puts the filled 5f levels of neptunium too high and the empty ones too low, so the real gap may be much wider than r²SCAN's, as it was by 1.5 to 2 eV in our tests of three dioxides.", "r²SCAN+U+rVV10 can choose the wrong magnetic order, or give one to a crystal that really has none."], "values": {"filled_shells": {"Mn 3d": {"electrons_per_atom": 5.3, "centre_eV": -3.9, "lower_mark_eV": -4.2, "upper_mark_eV": -1.8}, "Np 6d": {"electrons_per_atom": 2.4, "centre_eV": null, "lower_mark_eV": null, "upper_mark_eV": -1.3}, "Np 5f": {"electrons_per_atom": 4.0, "centre_eV": -0.92, "lower_mark_eV": -1.6, "upper_mark_eV": -0.3}, "I 5p": {"electrons_per_atom": 5.2, "centre_eV": -1.63, "lower_mark_eV": -3.1, "upper_mark_eV": -0.4}}, "shares_within_0.3_eV_of_the_valence_band_top_percent": {"I 5p": 80, "Np 5f": 14, "Mn 3d": 5, "Np 6d": 1, "the rest": 1}, "shares_within_0.3_eV_of_the_conduction_band_bottom_percent": {"Np 5f": 78, "I 5p": 20, "the rest": 1}, "shares_of_the_highest_filled_state_percent": {"I 5p": 70, "Np 5f": 23, "Mn 3d": 7, "the rest": 1}, "shares_of_the_lowest_empty_state_percent": {"Np 5f": 86, "I 5p": 12, "Mn 3d": 1, "the rest": 1}}, "structure": {"cell": {"a": 7.258, "c": 7.128}, "sites": [["Mn", "1a", 0, 0, 0], ["Np", "1b", 0, 0, 0.5], ["I", "6k", 0.3252, 0, 0.2418]], "relaxed_in": "r²SCAN+U+rVV10 (U = 1.7 eV on Mn)", "starting_structure": "a calculated one from the Alexandria database"}, "ground_state": {"method": "r²SCAN+U+rVV10", "program": "our DFT code", "energy_above_hull_meV_per_atom": 15, "magnetic_order": "antiferromagnetic"}, "notes_on_the_results": {"notes": ["Part of Np 6d lies far down, among the s bands, which pull its lower mark down to −11.8 eV, and can pull its centre too, which comes out at −3.46 eV, so neither is given as a value.", "The remaining notes are on the crystal's structure and ground state.", "The crystal's relaxation began in space group C2/m with 8 atoms in the primitive cell, and ended within 0.03 Å of the higher symmetry of space group P-31m."]}, "run_times": {"this_property": ["Our DFT code, r²SCAN+U+rVV10 single point with density of states (16 atoms, 48 k-points, 320-point k-mesh for the density of states, spin-polarised): 22 min on 16 vCPUs (Intel Xeon)."]}}